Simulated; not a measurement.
{"formula": "CuIn2Ga8", "space_group": "P4/mmm", "property": "orbital make-up of the electronic states", "method": {"name": "r²SCAN, with Löwdin's projections of the states", "program": "our DFT code", "known_error": "In our tests on 61 crystals, our DFT code and VASP agreed within 0.05 eV on a centre and 1 point on a share nine times in ten, but another choice of orbitals often changes a share by 10 to 60% of itself, and typically moves a centre by 0.1 eV, or by 0.3 for an early metal's d and 0.7 for a metal's p."}, "notes": ["Our DFT code projects the states on free atoms' orbitals, made orthogonal by Löwdin's method, and our own script averages over energy, so counts and shares are approximate.", "A shell's centre is the mean energy of the middle 80% of its filled states, over all its element's atoms, and its marks are the means around their 10% and 90% points. Its count includes its share of the bonds, so a formally empty shell has one too.", "Energies are from the Fermi level, and states are counted down to −12 eV, or −17 for In 5s, In 5p, Ga 4s and Ga 4p. A shell may have gaps between its marks, so its centre is a mean and needn't be a level. Weight in a distant band can pull a mark far out, and the centre too.", "Densities of states are of both spins, and are converged to about 5%, except beside narrow peaks and in dips. Those at the Fermi level are averaged over about 0.1 eV, so beside a steep edge they take in its tail.", "The rest of the states lies in shells that aren't named, such as most elements' outer s, or in no orbital, as between the atoms. Most metals' empty p shells aren't projected on, so their neighbours' counts and shares take in part of that weight.", "These states are calculated without spin–orbit coupling, which would split In 5p."], "structure": {"cell": {"a": 3.911, "c": 13.946}, "sites": [["Cu", "1a", 0, 0, 0], ["In", "2g", 0, 0, 0.3317], ["Ga", "2e", 0, 0.5, 0.5], ["Ga", "2h", 0.5, 0.5, 0.2486], ["Ga", "4i", 0, 0.5, 0.1096]], "relaxed_in": "r²SCAN", "starting_structure": "a calculated one from the Alexandria database"}, "values": {"filled_shells": {"Cu 3d": {"electrons_per_atom": 9.6, "centre_eV": -4.1, "lower_mark_eV": -5.1, "upper_mark_eV": -3.0}, "In 5s": {"electrons_per_atom": 1.2, "centre_eV": -4.54, "lower_mark_eV": -8.7, "upper_mark_eV": -1.0}, "In 5p": {"electrons_per_atom": 1.6, "centre_eV": -3.81, "lower_mark_eV": -8.9, "upper_mark_eV": -0.5}, "Ga 4s": {"electrons_per_atom": 1.2, "centre_eV": -5.8, "lower_mark_eV": -9.9, "upper_mark_eV": -1.4}, "Ga 4p": {"electrons_per_atom": 2.0, "centre_eV": -3.87, "lower_mark_eV": -8.8, "upper_mark_eV": -0.6}}, "states_at_the_fermi_level_per_eV_per_atom": 0.36, "mean_states_per_eV_per_atom_in_ranges_from_the_fermi_level": {"−1.5 to 0 eV": 0.39, "−0.3 to 0 eV": 0.37, "0 to 0.3 eV": 0.37, "0 to 1.5 eV": 0.37}, "shares_at_the_fermi_level_percent": {"Ga 4p": 57, "Ga 4s": 16, "In 5p": 15, "In 5s": 6, "Cu 3d": 2, "the rest": 3}, "states_at_the_fermi_level_per_eV_per_atom_of_its_element": {"Cu 3d": 0.086, "In 5s": 0.12, "In 5p": 0.28, "Ga 4s": 0.081, "Ga 4p": 0.28}}, "ground_state": {"method": "r²SCAN", "program": "our DFT code", "energy_above_hull_meV_per_atom": 90, "magnetic_order": "none"}, "notes_on_the_results": {"notes": ["Within 1.5 eV of the Fermi level the density of states, per eV and atom and averaged over about 0.1 eV, is highest (0.42) at −1.20 eV. Within 1.5 eV of the Fermi level it is lowest (0.35) at +0.50 eV."]}, "run_times": {"this_property": ["Our DFT code, r²SCAN single point with density of states (11 atoms, 243 k-points, 1,445-point k-mesh for the density of states): 18 s on 16 vCPUs (AMD EPYC)."]}}